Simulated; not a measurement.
{"material": "amorphous Mo₄₃Ta₃₅W₂₂", "family": "amorphous metals", "design": {"base": "Mo", "second": "W", "second_percent": 22, "third": "Ta", "third_percent": 35, "fourth": null, "fourth_percent": 0}, "nominal_atomic_percent": {"Mo": 43.0, "Ta": 35.0, "W": 22.0}, "method": "One cell of this glass, which learned potentials quenched from the melt and DFT then relaxed. One cell's values scatter about the glass's. So fast a quench leaves more disorder than a real glass has, and the composition may really crystallise or unmix. VASP then calculated the cells in r²SCAN at one k-point, without spin. A cell counts as relaxed if no force is over 0.15 eV/Å. For the moduli, our DFT code relaxed the atoms of this cell further, to a tolerance of 0.01 eV/Å, in r²SCAN at one k-point, at VASP's volume and with spin treated as in VASP. No atom moved by more than 0.03 Å. Our DFT code then relaxed the atoms again under each of six strains, at ±1%. A cell gives no moduli if an atom then moves by over 0.15 Å. One k-point is coarse for a metal, so a finer mesh could move the moduli either way. The moduli are Voigt's averages, an upper bound. Neighbours are counted within the mean of their solid-angle shells, and their means are over the atoms. The mean bond length averages each kind of bond's median. The formation energy is from the elements' crystals and molecules, whose runs had their own cutoff and k-meshes, with no correction.", "check_against_measurements": {"summary": "Against measurements on amorphous metals, this method's mean error, and its root-mean-square error in a change, were: density 3% high and 9% (31 cases); Young's modulus 9% low and 17% (58 cases, and 2 with no value). Over amorphous materials of all sorts, they were 1% high and 2% for 50 bond lengths, and 1% high and 13% for 53 coordination numbers. No formation energy or thermal conductivity was compared. Magnetisations were compared almost only for alloys rich in Fe, Co and Ni. The spins start parallel, so a dilute alloy can keep a moment here and really be no ferromagnet, as Co₄₅Y₅₅ did, with 0.12 T. Moduli for which DFT relaxed the atoms under strain, as here, weren't compared with measurements. In those that were, a learned potential proposed how the atoms shift, which relaxes them less fully, and so gives stiffer values. So this record's method is probably further below measured moduli, on average, than that comparison shows.", "properties": {"density": {"bar": "missed, with an error in a change of 9%, against a bar of 5.5% and 80% for predicting no change", "least_change_taken_as_resolved": "10%"}, "Young's modulus": {"bar": "unchecked", "least_change_taken_as_resolved": "22%"}}}, "atoms_in_the_cell": {"Mo": 42, "Ta": 34, "W": 22}, "density_g_per_cm3": 14.136, "youngs_modulus_gpa": 141.221, "mean_coordination": 12.857, "mean_bond_length_angstrom": 2.928, "formation_energy_ev_per_atom": 0.251, "bulk_modulus_gpa": 224.84, "shear_modulus_gpa": 50.606, "failures": [], "structure_from_the_learned_potential": {"cubic_cell_side_angstrom": 11.865, "positions_angstrom": {"Mo": [[1.308, 11.739, 10.984], [7.783, 10.01, 11.466], [6.441, 10.164, 6.678], [4.025, 7.67, 3.291], [1.689, 2.506, 10.118], [11.135, 0.501, 9.128], [1.555, 11.131, 5.267], [11.308, 8.324, 2.087], [6.146, 3.512, 3.463], [3.396, 2.576, 2.792], [3.813, 0.678, 9.615], [0.568, 5.868, 6.611], [1.202, 9.66, 0.601], [5.874, 4.191, 8.25], [6.5, 11.047, 9.284], [3.886, 10.716, 11.322], [1.173, 1.79, 1.094], [6.569, 7.979, 1.592], [9.137, 10.21, 8.762], [3.733, 1.464, 0.234], [11.617, 7.276, 11.554], [2.981, 4.955, 7.97], [6.215, 1.612, 8.717], [2.146, 5.605, 10.404], [3.653, 9.118, 6.058], [8.872, 9.86, 2.539], [8.398, 2.694, 7.769], [5.547, 3.649, 0.948], [5.691, 8.649, 11.095], [7.105, 4.347, 6.042], [1.76, 6.703, 1.285], [11.74, 11.307, 2.132], [3.802, 9.097, 1.345], [11.09, 9.313, 4.444], [8.483, 2.051, 4.392], [1.044, 4.03, 2.587], [5.925, 1.217, 2.714], [4.581, 4.115, 5.613], [8.657, 0.761, 10.229], [9.508, 5.315, 11.278], [6.816, 6.099, 10.87], [5.335, 6.892, 6.941]], "Ta": [[7.571, 3.432, 10.572], [6.065, 10.661, 1.718], [2.765, 4.036, 0.557], [6.116, 1.58, 5.882], [6.039, 6.07, 3.856], [2.817, 11.7, 2.235], [10.956, 1.765, 6.108], [8.308, 2.895, 1.454], [7.161, 8.206, 8.513], [11.187, 10.753, 6.956], [2.484, 7.504, 8.156], [4.11, 11.616, 7.084], [10.411, 10.325, 11.649], [3.689, 2.53, 7.707], [4.544, 9.325, 8.751], [9.899, 4.649, 6.733], [8.571, 0.195, 6.945], [4.491, 6.278, 0.534], [4.598, 10.891, 4.267], [10.762, 1.426, 11.717], [2.69, 8.262, 10.792], [0.028, 4.193, 11.713], [1.861, 9.133, 3.473], [8.714, 4.718, 3.917], [10.633, 5.57, 2.043], [0.037, 9.166, 9.384], [0.891, 8.486, 6.301], [9.429, 7.903, 10.06], [7.951, 6.866, 5.967], [8.331, 5.545, 8.65], [6.31, 1.02, 11.579], [3.155, 6.531, 5.517], [6.418, 8.844, 4.28], [2.01, 3.691, 5.365]], "W": [[4.551, 3.655, 10.369], [10.642, 2.301, 2.656], [10.163, 11.758, 4.317], [8.829, 9.484, 5.718], [0.914, 1.454, 3.951], [11.375, 5.937, 9.104], [1.471, 1.013, 7.231], [2.021, 10.434, 8.328], [10.29, 3.292, 9.502], [3.477, 1.363, 4.983], [7.44, 11.437, 4.268], [8.682, 0.293, 1.634], [9.045, 7.728, 0.728], [1.057, 6.407, 3.846], [7.537, 5.444, 1.45], [4.687, 6.535, 9.514], [10.171, 7.768, 7.438], [11.32, 4.068, 4.623], [10.549, 6.79, 4.912], [3.523, 5.086, 3.084], [0.592, 3.475, 7.941], [8.668, 7.422, 3.31]]}}, "structure_relaxed_by_dft": {"cubic_cell_side_angstrom": 11.867, "positions_angstrom": {"Mo": [[1.349, 11.704, 10.799], [7.778, 10.069, 11.492], [6.428, 10.23, 6.672], [4.033, 7.677, 3.291], [1.637, 2.509, 10.093], [11.226, 0.489, 9.133], [1.535, 11.114, 5.229], [11.308, 8.327, 2.09], [6.111, 3.559, 3.452], [3.4, 2.551, 2.748], [3.809, 0.656, 9.592], [0.614, 5.892, 6.709], [1.16, 9.727, 0.58], [5.879, 4.173, 8.268], [6.484, 10.976, 9.229], [3.948, 10.724, 11.325], [1.151, 1.712, 1.065], [6.559, 7.975, 1.645], [9.145, 10.229, 8.757], [3.723, 1.424, 0.215], [11.621, 7.252, 11.571], [3.018, 4.94, 7.94], [6.222, 1.557, 8.712], [2.131, 5.537, 10.337], [3.643, 9.122, 6.068], [8.841, 9.882, 2.567], [8.366, 2.72, 7.797], [5.544, 3.63, 0.927], [5.697, 8.655, 11.143], [7.117, 4.389, 6.064], [1.781, 6.721, 1.268], [11.72, 11.21, 2.198], [3.77, 9.105, 1.352], [11.052, 9.308, 4.463], [8.525, 2.101, 4.441], [1.047, 4.038, 2.575], [5.979, 1.244, 2.676], [4.618, 4.12, 5.657], [8.703, 0.748, 10.138], [9.466, 5.273, 11.311], [6.854, 6.097, 10.892], [5.355, 6.898, 6.984]], "Ta": [[7.597, 3.398, 10.595], [6.038, 10.696, 1.67], [2.75, 3.999, 0.513], [6.108, 1.602, 5.852], [6.042, 6.11, 3.966], [2.784, 11.686, 2.246], [10.985, 1.766, 6.083], [8.282, 2.94, 1.502], [7.131, 8.2, 8.602], [11.206, 10.792, 6.94], [2.521, 7.476, 8.174], [4.107, 11.623, 7.053], [10.413, 10.338, 11.67], [3.665, 2.517, 7.721], [4.522, 9.303, 8.764], [9.907, 4.645, 6.713], [8.583, 0.228, 6.922], [4.462, 6.262, 0.523], [4.549, 10.863, 4.218], [10.737, 1.415, 11.673], [2.66, 8.248, 10.81], [11.855, 4.151, 11.717], [1.847, 9.066, 3.473], [8.733, 4.745, 3.937], [10.644, 5.629, 2.063], [0.039, 9.143, 9.364], [0.906, 8.512, 6.317], [9.452, 7.884, 10.068], [7.978, 6.921, 6.005], [8.337, 5.526, 8.666], [6.332, 1.006, 11.553], [3.17, 6.538, 5.517], [6.407, 8.888, 4.331], [2.078, 3.698, 5.342]], "W": [[4.543, 3.61, 10.352], [10.623, 2.266, 2.645], [10.154, 11.754, 4.302], [8.818, 9.551, 5.752], [0.929, 1.479, 3.951], [11.271, 5.862, 9.127], [1.472, 1.02, 7.122], [2.004, 10.406, 8.298], [10.31, 3.313, 9.499], [3.501, 1.357, 4.946], [7.394, 11.493, 4.237], [8.663, 0.347, 1.686], [9.021, 7.758, 0.75], [1.079, 6.384, 3.843], [7.512, 5.483, 1.532], [4.73, 6.511, 9.565], [10.176, 7.792, 7.451], [11.374, 4.108, 4.624], [10.583, 6.803, 4.958], [3.565, 5.068, 3.049], [0.593, 3.48, 7.901], [8.653, 7.434, 3.346]]}}, "run_times": ["tight r²SCAN relaxation in our DFT code, 4 runs (98 to 102 atoms): 36 to 72 s each on 16 vCPUs (AMD EPYC, Intel Xeon).", "r²SCAN relaxations in our DFT code at a strain of each sign, 24 runs (98 to 102 atoms): 87 to 406 s each on 16 vCPUs (AMD EPYC, Intel Xeon)."]}